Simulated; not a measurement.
{"formula": "HfNbCAs", "space_group": "P-3m1", "property": "orbital make-up of the electronic states", "method": {"name": "r²SCAN, with Löwdin's projections of the states", "program": "our DFT code", "known_error": "In our tests on 61 crystals, our DFT code and VASP agreed within 0.05 eV on a centre and 1 point on a share nine times in ten, but another choice of orbitals often changes a share by 10 to 60% of itself, and typically moves a centre by 0.1 eV, or by 0.3 for an early metal's d and 0.7 for a metal's p."}, "notes": ["Our DFT code projects the states on free atoms' orbitals, made orthogonal by Löwdin's method, and our own script averages over energy, so counts and shares are approximate.", "A shell's centre is the mean energy of the middle 80% of its filled states, over all its element's atoms, and its marks are the means around their 10% and 90% points. Its count includes its share of the bonds, so a formally empty shell has one too.", "Energies are from the Fermi level, and states are counted down to −17 eV. A shell may have gaps between its marks, so its centre is a mean and needn't be a level. Weight in a distant band can pull a mark far out, and the centre too.", "Densities of states are of both spins, and are converged to about 5%, except beside narrow peaks and in dips. Those at the Fermi level are averaged over about 0.1 eV, so beside a steep edge they take in its tail.", "The rest of the states lies in shells that aren't named, such as most elements' outer s, or in no orbital, as between the atoms. Most metals' empty p shells aren't projected on, so their neighbours' counts and shares take in part of that weight.", "These states are calculated without spin–orbit coupling, which would split Hf 5d."], "values": {"filled_shells": {"Hf 5d": {"electrons_per_atom": 3.0, "centre_eV": null, "lower_mark_eV": null, "upper_mark_eV": -0.9}, "Nb 4d": {"electrons_per_atom": 4.1, "centre_eV": -3.64, "lower_mark_eV": null, "upper_mark_eV": -1.0}, "C 2p": {"electrons_per_atom": 3.3, "centre_eV": -4.17, "lower_mark_eV": -5.9, "upper_mark_eV": -2.7}, "As 4s": {"electrons_per_atom": 1.5, "centre_eV": -11.74, "lower_mark_eV": -13.0, "upper_mark_eV": -8.7}, "As 4p": {"electrons_per_atom": 3.6, "centre_eV": -3.76, "lower_mark_eV": -6.1, "upper_mark_eV": -1.4}}, "states_at_the_fermi_level_per_eV_per_atom": 0.16, "mean_states_per_eV_per_atom_in_ranges_from_the_fermi_level": {"−1.5 to 0 eV": 0.34, "−0.3 to 0 eV": 0.11, "0 to 0.3 eV": 0.27, "0 to 1.5 eV": 0.38}, "shares_at_the_fermi_level_percent": {"Hf 5d": 42, "Nb 4d": 35, "As 4p": 14, "C 2p": 5, "As 4s": 1, "the rest": 3}, "states_at_the_fermi_level_per_eV_per_atom_of_its_element": {"Hf 5d": 0.28, "Nb 4d": 0.23, "C 2p": 0.036, "As 4s": 0.006, "As 4p": 0.092}}, "structure": {"cell": {"a": 3.373, "c": 12.186}, "sites": [["Hf", "2d", "1/3", "2/3", 0.1015], ["Nb", "2d", "1/3", "2/3", 0.4081], ["C", "1a", 0, 0, 0], ["C", "1b", 0, 0, 0.5], ["As", "2d", "1/3", "2/3", 0.741]], "relaxed_in": "r²SCAN", "starting_structure": "a calculated one from the Open Quantum Materials Database"}, "ground_state": {"method": "r²SCAN", "program": "our DFT code", "energy_above_hull_meV_per_atom": 0, "magnetic_order": "none"}, "notes_on_the_results": {"notes": ["Part of Hf 5d lies far down, among the s bands, which pull its lower mark down to −10.0 eV, and can pull its centre too, which comes out at −3.75 eV, so neither is given as a value.", "Part of Nb 4d lies far down, among the s bands, which pull its lower mark down to −8.8 eV, so that isn't given as a value.", "Within 1.5 eV of the Fermi level the density of states, per eV and atom and averaged over about 0.1 eV, is highest (0.59) at the upper end of that range. Within 1.5 eV of the Fermi level it is lowest (0.089) at −0.25 eV."]}, "run_times": {"this_property": ["Our DFT code, r²SCAN single point with density of states (8 atoms, 432 k-points, 2,904-point k-mesh for the density of states): 16 s on 16 vCPUs (AMD EPYC)."]}}